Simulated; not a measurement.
{"formula": "CaYRu2Si4", "space_group": "Pm", "property": "electric field gradients and quadrupole couplings", "method": {"name": "r²SCAN", "program": "dft", "known_error": "In our tests on 74 crystals, 83 quadrupole couplings of various elements lay typically 10% from the measured ones, and within 25% four times in five, though small ones can be far off."}, "notes": ["The gradients are for atoms at rest. Vzz is the tensor's principal value of largest size. A coupling is the size of eQVzz/h, for the isotope's tabulated quadrupole moment Q (Stone, IAEA, INDC(NDS)-0833, 2021). A site's number counts its element's sites in the structure's order."], "caution": "Some of these results are doubtful; see the notes after them.", "structure": {"cell": {"a": 4.467, "b": 3.953, "c": 8.248, "beta": 101.59}, "sites": [["Ca", "1a", 0, 0, 0], ["Y", "1b", 0.1553, 0.5, 0.4006], ["Ru", "1a", 0.6959, 0, 0.5816], ["Ru", "1b", 0.4572, 0.5, 0.8122], ["Si", "1a", 0.2421, 0, 0.6877], ["Si", "1a", 0.6093, 0, 0.2903], ["Si", "1b", 0.5471, 0.5, 0.1094], ["Si", "1b", 0.9112, 0.5, 0.7094]], "relaxed_in": "r²SCAN", "starting_structure": "a calculated one from the Open Quantum Materials Database"}, "values": {"sites": {"Ca": {"Vzz_1e21_V_per_m2": 0.21, "asymmetry": 0.67, "Vzz_axis": "along c", "isotope": "43Ca", "quadrupole_coupling_size_MHz": 0.207, "highest_NQR_line_MHz": 0.042}, "Y": {"Vzz_1e21_V_per_m2": 1.03, "asymmetry": 0.27}, "Ru1": {"Vzz_1e21_V_per_m2": 4.43, "asymmetry": 0.74, "isotope": "101Ru", "quadrupole_coupling_size_MHz": 49.2, "highest_NQR_line_MHz": 13.6}, "Ru2": {"Vzz_1e21_V_per_m2": 5.26, "asymmetry": 0.45, "isotope": "101Ru", "quadrupole_coupling_size_MHz": 58.5, "highest_NQR_line_MHz": 16.9}, "Si1": {"Vzz_1e21_V_per_m2": -2.4, "asymmetry": 0.68}, "Si2": {"Vzz_1e21_V_per_m2": -2.67, "asymmetry": 0.65}, "Si3": {"Vzz_1e21_V_per_m2": -2.7, "asymmetry": 0.9}, "Si4": {"Vzz_1e21_V_per_m2": -2.39, "asymmetry": 0.44}}}, "ground_state": {"method": "r²SCAN", "program": "dft", "energy_above_hull_meV_per_atom": 16, "magnetic_order": "none"}, "notes_on_the_results": {"notes": ["At Y, Ru1, Ru2, Si1, Si2, Si3 and Si4, a coarser mesh of k-points may change the gradient by up to a quarter, or by 0.04 × 10²¹ V/m² where it is small.", "Where the asymmetry is near 1, Vzz's sign and axis say little."]}, "run_times": {"this_property": ["r²SCAN single point with electric field gradients, 2 runs (8 atoms): 19 s (1,320 k-points) and 39 s (2,816 k-points) on 16 vCPUs (AMD EPYC)."]}}